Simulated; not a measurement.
{"formula": "CeOs2B2", "space_group": "Fddd", "property": "a calculation that gave no result", "of": {"calculation": "magnetocrystalline anisotropy", "settings": {"functional": "r2SCAN", "self-consistent": false}}, "method": {"name": "magnetocrystalline anisotropy, for the crystal as relaxed in r²SCAN", "program": "dft"}, "notes": ["The remaining notes are on the crystal's structure and ground state.", "r²SCAN leaves the 4f electron of trivalent Ce at the Fermi level, which can make an insulator a metal. A partly filled 4f shell has several states in r²SCAN, and a calculation can end in one that is up to 0.1 eV per atom above the lowest.", "r²SCAN can give a metal moments that are too large, or that the real one lacks, and can choose the wrong order."], "caution": "The crystal's structure or ground state is in some doubt; see the notes after the results.", "structure": {"origin_choice": 2, "cell": {"a": 6.608, "b": 9.008, "c": 10.028}, "sites": [["Ce", "8a", 0.125, 0.125, 0.125], ["Os", "16g", 0.125, 0.125, 0.4872], ["B", "16f", 0.125, 0.4405, 0.125]], "relaxed_in": "r²SCAN", "starting_structure": "a calculated one from the Materials Project"}, "ground_state": {"method": "r²SCAN", "program": "dft", "energy_above_hull_meV_per_atom": 0, "magnetic_order": "ferromagnetic", "kind_of_order_is_decided_in_this_method": false}, "notes_on_the_results": {"notes": ["The anisotropy is not settled, since the spins' response to spin–orbit coupling could not be solved.", "The remaining notes are on the crystal's structure and ground state.", "The magnetic order is undecided, since the lowest states are too close to rank with confidence."]}, "run_times": {"this_calculation": ["r²SCAN single point with force-theorem magnetic anisotropy, stopped by an error (10 atoms, 256 k-points, spin-polarised): 1.8 min on 16 vCPUs (AMD EPYC)."]}}